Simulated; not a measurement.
{"formula": "Al2VCl8", "space_group": "C2/c", "property": "altermagnetism and spin splitting", "method": {"name": "r²SCAN+U+rVV10 (U = 1 eV on V)", "program": "dft", "known_error": "Its classing of a given order agreed with a second analysis for all 137 antiferromagnets in our tests, so it is as sure as the calculated order and structure."}, "notes": ["These values belong to the calculated collinear order, which may well not be the real one, and another order would have others.", "The remaining notes are on the crystal's structure and ground state.", "In our tests on five chlorides and bromides, the gap in r²SCAN with a U was up to 1.5 eV too narrow.", "r²SCAN+U+rVV10 can choose the wrong magnetic order, or give one to a crystal that really has none."], "caution": "The crystal's structure or ground state is in some doubt; see the notes after the results.", "structure": {"cell": {"a": 16.888, "b": 7.51, "c": 11.634, "beta": 131.62}, "sites": [["Al", "8f", 0.0897, 0.2549, 0.0351], ["V", "4e", 0, 1.0091, 0.25], ["Cl", "8f", 0.0703, 0.2282, 0.6873], ["Cl", "8f", 0.0884, 0.251, 0.2203], ["Cl", "8f", 0.1598, 0.015, 0.03], ["Cl", "8f", 0.164, 0.4888, 0.0511]], "relaxed_in": "r²SCAN+U+rVV10 (U = 1 eV on V)", "starting_structure": "a calculated one from the Materials Project"}, "values": {"is_altermagnet": false, "largest_spin_moment_within_a_sphere_μB": 2.5}, "ground_state": {"method": "r²SCAN+U+rVV10", "program": "dft", "energy_above_hull_meV_per_atom": 24, "magnetic_order": "antiferromagnetic", "kind_of_order_is_decided_in_this_method": false}, "notes_on_the_results": {"notes": ["In the calculated order, spins are opposed in all of the V–V pairs at 5.82 Å and in all at 7.28 Å. The real crystal's pattern can be another.", "It isn't an altermagnet, since an inversion takes one spin's atoms to the other's, which makes the two spins' bands the same at every k-point. None of the orders that were searched is one.", "The remaining notes are on the crystal's structure and ground state.", "The magnetic order is undecided, since the lowest states are too close to rank with confidence.", "The gap depends on the order: in r²SCAN+U+rVV10 and on the same k-points, another state, with a net moment of 3.0 μB per formula unit, has a gap that is 0.07 eV narrower."]}}